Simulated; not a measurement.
{"formula": "C4H18Cl4MnN8O4", "space_group": "P2_1/c", "property": "magnetic ground state among collinear orders", "method": {"name": "r²SCAN+rVV10", "program": "dft", "known_error": "On insulators without a U in our tests, it told rightly whether a magnet has a net moment or is an antiferromagnet in 124 of 135, missed measured ordered moments by 0.4 μB on average, and gave an order to 9 of 22 that really have none. Its competing phases and elements may have used any of our builds. Put on one zero, their energies agreed within 0.13 meV per atom in nine of ten, but about one magnetic run in fifty ended in another state."}, "notes": ["The moments are spins alone, and a site's is that within a sphere whose radius is about 0.4 of its atom's shortest bond.", "A label such as Cl1 counts that element's sites, in the structure's order.", "Without a U, the gap in r²SCAN+rVV10 of a compound with moments on an open d shell can be several times too narrow."], "caution": "Some of these results are doubtful; see the notes after them.", "structure": {"cell": {"a": 6.278, "b": 11.346, "c": 11.72, "beta": 108.38}, "sites": [["Mn", "2a", 0, 0, 0], ["C", "4e", 0.2213, 0.124, 0.6468], ["C", "4e", 0.2436, 0.5898, 0.1234], ["O", "4e", 0.2113, 0.1384, 0.9652], ["O", "4e", 0.254, 0.1478, 0.55], ["N", "4e", 0.2, 0.2036, 0.7256], ["N", "4e", 0.2011, 0.0079, 0.6797], ["N", "4e", 0.2307, 0.6926, 0.1744], ["N", "4e", 0.2914, 0.5826, 0.0219], ["H", "4e", 0.1365, 0.5061, 0.2482], ["H", "4e", 0.1848, 0.1794, 0.8065], ["H", "4e", 0.2161, 0.2192, 0.9995], ["H", "4e", 0.209, 0.2091, 0.2081], ["H", "4e", 0.2266, 0.6946, 0.2604], ["H", "4e", 0.2612, 0.7317, 0.6363], ["H", "4e", 0.2885, 0.5026, 0.9831], ["H", "4e", 0.3214, 0.6575, 0.9825], ["H", "4e", 0.3695, 0.1146, 0.9925], ["Cl", "4e", 0.2238, 0.5016, 0.7193], ["Cl", "4e", 0.275, 0.6402, 0.4524]], "relaxed_in": "r²SCAN+rVV10", "starting_structure": "a measured one from the Crystallography Open Database"}, "values": {"magnetic_order": "ferromagnetic", "kind_of_order_is_decided_in_this_method": false, "net_moment_μB_per_formula_unit": 5.0, "magnetisation_T": 0.15, "site_moments_μB": {"Mn": 4.22, "Cl1": 0.03}, "list_of_orders": [{"order": "spins opposed in all of the Mn–Mn pairs at 6.28 Å and all at 8.16 Å", "energy_meV_per_magnetic_atom": -0.7}, {"order": "spins opposed in all of the Mn–Mn pairs at 6.28 Å and half at 8.16 Å", "energy_meV_per_magnetic_atom": -0.7}, {"order": "spins opposed in all of the Mn–Mn pairs at 6.28 Å and none at 8.16 Å", "energy_meV_per_magnetic_atom": -0.7}, {"order": "spins opposed in none of the Mn–Mn pairs at 6.28 Å and all at 8.16 Å", "energy_meV_per_magnetic_atom": 0.0}, {"order": "parallel spins", "energy_meV_per_magnetic_atom": 0}]}, "ground_state": {"method": "r²SCAN+rVV10", "program": "dft", "energy_above_hull_meV_per_atom": 44}, "notes_on_the_results": {"notes": ["By their coarse meshes of k-points, the list's energies can be several meV off.", "The lowest orders that were compared lie within 1 meV per magnetic atom of each other, so in this method the crystal would order only below about 10 K, if at all, unless other pairs of spins couple more strongly.", "The magnetic order is undecided, since the lowest states are too close to rank with confidence. One of them has opposed spins and no net moment, and the values are for another.", "No state is clearly lower than this one, of those found from six collinear starts. The list's distances and energies, per Mn, are from rougher runs with fewer k-points, on the structure relaxed from parallel spins. With the full k-points, and relaxed only where that promised a gain, the best other state lies 0.7 meV per Mn lower. That is so slight that parallel spins are shown by convention. The gap depends on the order: in r²SCAN+rVV10 and on the same k-points, another state, with opposed spins and no net moment, has a gap that is 0.05 eV wider. The list leaves out further states, from 0.0 up."]}}